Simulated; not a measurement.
{"formula": "MnCu4Sn", "space_group": "F-43m", "property": "surface energy and work function", "of": {"face": "(1 1 1)", "terminations": ["half a plane of Sn, with Cu at 0.51 Å beneath it as cut", "half a plane of Sn, with 3 Cu at 1.50 Å beneath it as cut"]}, "method": {"name": "r²SCAN on a slab", "program": "dft", "known_error": "In our r²SCAN tests on four faces of Fe and Ni, work functions were 0.25 to 1.0 eV too low, and Fe's mean surface energy matched measurement; other magnets' are untested."}, "notes": ["The slab was started in the crystal's magnetic order, and no other was tried at the face.", "The surface stress is rough: in our test on one face of a metal, it went from 0.8 to 1.9 N/m with the mesh and the thickness.", "The moments are sizes, for each element's outermost atoms, however deep those lie. Each is within a sphere whose radius is about 0.4 of its atom's shortest bond, so a change in that bond at the face changes the value by that alone.", "The cut leaves half of one plane on each side, and a face that ends in a whole plane can have very different values.", "The slab's two sides differ, so its energy and stress are their means, and any pair of numbers is in the order of the terminations.", "The slab is bare and stoichiometric. A learned potential (PET-OMat) chose its cut and starting positions, from which r²SCAN relaxed it, with its middle held. A reconstruction may have been missed, and no other thickness was tried.", "The values leave out spin–orbit coupling.", "The remaining notes are on the crystal's structure and ground state.", "r²SCAN can give a metal moments that are too large, or that the real one lacks, and can choose the wrong order."], "structure": {"cell": {"a": 6.924}, "sites": [["Mn", "4a", 0, 0, 0], ["Cu", "16e", 0.6256, 0.6256, 0.6256], ["Sn", "4c", 0.25, 0.25, 0.25]], "relaxed_in": "r²SCAN", "starting_structure": "a calculated one from the Materials Project", "slab": {"atoms": 48, "thickness_A": 16.0, "surface_cell": {"a": 4.9, "b": 8.48, "gamma": 90.0}}}, "values": {"mean_surface_energy_J_per_m2": 1.47, "work_function_eV": [4.36, 4.81], "mean_tensile_surface_stress_averaged_over_directions_N_per_m": 1.5, "outer_atoms_move_out_from_slab_middle_A": [{"Sn": -0.06}, {"Sn": -0.23}], "moment_within_spheres_of_topmost_atoms_μB": [{"Mn": 4.29}, {"Mn": 4.14}], "their_moment_within_spheres_in_the_crystal_μB": [{"Mn": 4.25}, {"Mn": 4.25}]}, "ground_state": {"method": "r²SCAN", "program": "dft", "energy_above_hull_meV_per_atom": 5, "magnetic_order": "antiferromagnetic"}, "notes_on_the_results": {"notes": ["The cut breaks 28.9 Cu–Sn (2.87 to 2.88 Å), 14.5 Cu–Cu (2.46 Å), 14.5 Mn–Cu (2.87 Å) and 9.6 Mn–Sn (2.99 to 3.00 Å) bonds per nm², for the two new faces together.", "Another cut of this face gives 1.4 J/m², as the mean of its two sides."]}, "run_times": {"this_property": ["The learned potential PET-OMat, first guess at the structure, which DFT may not use (12 atoms): 6 s on 4 vCPUs (AMD EPYC).", "The learned potential PET-OMat, screening and relaxations of candidate slabs, 3 runs (at most 96 atoms): from 47 s (1 face) to 3.1 min (7 faces) on 16 vCPUs, summing to 4.8 min.", "r²SCAN relaxation in a fixed cell (24 atoms, 64 k-points, spin-polarised, cell with vacuum, 4 steps): 91 s on 4 vCPUs (Intel Xeon 6975P-C).", "r²SCAN relaxation in a fixed cell, 4 runs (spin-polarised, cell with vacuum, 5 steps): from 2.0 min (36 atoms, 32 k-points) to 4.5 min (60 atoms, 25 k-points) on 16 vCPUs, summing to 13 min.", "r²SCAN relaxation in a fixed cell (60 atoms, 25 k-points, spin-polarised, cell with vacuum, 5 steps): 11 s on one H100 GPU.", "r²SCAN single point, 9 runs (spin-polarised): from 48 s (24 atoms, 144 k-points, cell with vacuum) to 19 min (72 atoms, 36 k-points, cell with vacuum) on 16 vCPUs, summing to 66 min.", "r²SCAN single point (12 atoms, 1,296 k-points, spin-polarised): 6 s on one H100 GPU.", "r²SCAN single point (12 atoms, 1,323 k-points, spin-polarised): 2.2 min on 16 vCPUs (AMD EPYC).", "Together these used 23 vCPU-hours and 16 s of an H100.", "These runs were for 6 cuts of its faces together."]}}